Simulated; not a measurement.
{"formula": "YSc2AgO", "space_group": "P4/mmm", "property": "orbital make-up of the electronic states", "method": {"name": "r²SCAN, with Löwdin's projections of the states", "program": "our DFT code", "known_error": "In our tests on 61 crystals, our DFT code and VASP agreed within 0.05 eV on a centre and 1 point on a share nine times in ten, but another choice of orbitals often changes a share by 10 to 60% of itself, and typically moves a centre by 0.1 eV, or by 0.3 for an early metal's d and 0.7 for a metal's p."}, "notes": ["Our DFT code projects the states on free atoms' orbitals, made orthogonal by Löwdin's method, and our own script averages over energy, so counts and shares are approximate.", "A shell's centre is the mean energy of the middle 80% of its filled states, over all its element's atoms, and its marks are the means around their 10% and 90% points. Its count includes its share of the bonds, so a formally empty shell has one too.", "What a shell has below the lowest energy that is counted, as in the 2s bands of N, O and F, is left out, so its count can be short.", "Energies are from the Fermi level, and states are counted down to −12 eV. A shell may have gaps between its marks, so its centre is a mean and needn't be a level. Weight in a distant band can pull a mark far out, and the centre too.", "Densities of states are of both spins, and are converged to about 5%, except beside narrow peaks and in dips. Those at the Fermi level are averaged over about 0.1 eV, so beside a steep edge they take in its tail.", "The rest of the states lies in shells that aren't named, such as most elements' outer s, or in no orbital, as between the atoms. Most metals' empty p shells aren't projected on, so their neighbours' counts and shares take in part of that weight.", "The d shells of Y and Sc are wide enough to take in part of the neighbours' states, so their weight in the filled states and at the Fermi level can be too high."], "structure": {"cell": {"a": 4.413, "c": 4.719}, "sites": [["Y", "1a", 0, 0, 0], ["Sc", "2e", 0, 0.5, 0.5], ["Ag", "1c", 0.5, 0.5, 0], ["O", "1b", 0, 0, 0.5]], "relaxed_in": "r²SCAN", "starting_structure": "a calculated one from the Alexandria database"}, "values": {"filled_shells": {"Y 4d": {"electrons_per_atom": 2.2, "centre_eV": -1.86, "lower_mark_eV": -6.3, "upper_mark_eV": -0.2}, "Sc 3d": {"electrons_per_atom": 1.8, "centre_eV": -1.53, "lower_mark_eV": -6.3, "upper_mark_eV": -0.1}, "Ag 4d": {"electrons_per_atom": 9.7, "centre_eV": -4.82, "lower_mark_eV": -5.0, "upper_mark_eV": -4.6}, "O 2p": {"electrons_per_atom": 4.9, "centre_eV": -6.75, "lower_mark_eV": -7.4, "upper_mark_eV": -5.9}}, "states_at_the_fermi_level_per_eV_per_atom": 0.87, "mean_states_per_eV_per_atom_in_ranges_from_the_fermi_level": {"−1.5 to 0 eV": 0.68, "−0.3 to 0 eV": 1.2, "0 to 0.3 eV": 0.57, "0 to 1.5 eV": 0.78}, "shares_at_the_fermi_level_percent": {"Sc 3d": 59, "Y 4d": 23, "Ag 4d": 2, "the rest": 16}, "states_at_the_fermi_level_per_eV_per_atom_of_its_element": {"Y 4d": 1.01, "Sc 3d": 1.28, "Ag 4d": 0.086, "O 2p": 0.011}}, "ground_state": {"method": "r²SCAN", "program": "our DFT code", "energy_above_hull_meV_per_atom": 74, "magnetic_order": "none"}, "notes_on_the_results": {"notes": ["Within 1.5 eV of the Fermi level the density of states, per eV and atom and averaged over about 0.1 eV, is highest (1.34) at +1.30 eV. Within 1.5 eV of the Fermi level it is lowest (0.38) at the lower end of that range."]}, "run_times": {"this_property": ["Our DFT code, r²SCAN single point with density of states (5 atoms, 8×8×8 k-mesh, 3,150-point k-mesh for the density of states): 28 s on 4 vCPUs (AMD EPYC)."]}}